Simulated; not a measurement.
{"material": "amorphous Si₆₈Ca₃₂ oxynitride with 54% N", "nominal_atomic_percent": {"Ca": 13.78, "N": 30.75, "O": 26.2, "Si": 29.27}, "how_its_cells_were_made": "The learned potential PET-MAD-S 1.6 cooled 6 melts of about 98 atoms (starting temperature 3600 to 4200 K) at 80 to 93 K/ps, with its pressure corrected to DFT's, to 45% of their starting temperature, and then to 300 K in a few ps. VASP, in r²SCAN+rVV10 without spin, then relaxed each glass's atoms and volume at 0 K. Springs kept the hot anions from pairing. So fast a quench leaves more disorder than a real glass has, and the composition may really crystallise or unmix.", "cell": "Number 4 of 6. One cell's values scatter about the glass's.", "atoms_in_the_cell": {"Ca": 14, "N": 30, "O": 25, "Si": 28}, "structure": {"method": "A learned potential's quench, last relaxed in r²SCAN+rVV10 by our DFT code.", "cubic_cell_side_angstrom": 10.684, "positions_angstrom": {"Ca": [[5.84, 6.79, 3.89], [1.35, 8.64, 5.03], [2.4, 8.67, 10.6], [8.09, 6.1, 1.08], [2.46, 4.77, 3.72], [9.98, 8.74, 2.06], [0.63, 6.2, 7.37], [9.49, 3.62, 8.72], [8.71, 8.67, 5.11], [3.95, 1.51, 0.59], [5.71, 3.02, 4.93], [4.74, 7.71, 8.17], [5.94, 3.92, 9.62], [0.07, 9.97, 8.42]], "N": [[3.64, 0.56, 3.42], [6.39, 5.96, 8.23], [5.14, 1.58, 8.99], [1.33, 1.29, 1.81], [5.96, 0.03, 2.25], [8.46, 7.19, 9.61], [1.84, 9.12, 2.47], [3.09, 7.13, 4.17], [4.34, 1.08, 6.16], [5.37, 9.39, 4.89], [10.5, 6.67, 0.7], [7.95, 8.35, 7.23], [7.11, 9.99, 9.27], [9.19, 4.45, 4.66], [4.82, 3.81, 7.0], [2.4, 5.24, 6.08], [4.56, 8.59, 2.36], [2.6, 6.43, 1.52], [9.59, 9.23, 10.53], [8.98, 5.59, 7.34], [9.65, 2.84, 2.31], [7.35, 2.22, 3.62], [9.49, 1.66, 5.19], [3.49, 4.41, 9.95], [7.92, 3.06, 6.9], [1.54, 0.5, 4.63], [7.08, 0.27, 6.45], [2.69, 2.73, 7.73], [4.65, 9.97, 10.54], [6.99, 8.38, 0.92]], "O": [[7.81, 1.37, 0.97], [6.81, 5.11, 5.62], [8.71, 7.03, 3.4], [1.05, 3.12, 3.86], [0.42, 5.86, 3.1], [5.04, 9.85, 7.72], [9.0, 0.59, 7.79], [7.0, 5.04, 2.62], [3.18, 2.91, 5.06], [3.88, 7.13, 10.03], [5.18, 5.34, 0.9], [4.81, 6.45, 6.14], [0.61, 7.8, 8.98], [10.44, 6.99, 5.29], [5.68, 2.78, 1.55], [2.63, 7.82, 6.79], [0.87, 4.38, 8.82], [8.28, 3.77, 10.65], [1.18, 4.14, 1.4], [2.01, 2.32, 10.21], [1.4, 10.58, 10.07], [4.66, 4.46, 3.41], [10.53, 9.93, 6.19], [10.15, 1.9, 10.51], [9.99, 10.07, 3.76]], "Si": [[5.65, 4.36, 2.15], [0.67, 2.87, 2.38], [8.34, 1.49, 6.5], [0.94, 5.8, 1.53], [7.8, 9.97, 7.71], [4.9, 10.0, 3.42], [2.23, 3.6, 9.2], [5.49, 10.58, 9.21], [3.09, 1.26, 4.92], [5.73, 5.27, 6.87], [8.93, 2.52, 0.79], [0.96, 1.23, 0.12], [3.02, 7.82, 2.65], [10.09, 7.64, 10.06], [10.53, 0.34, 4.97], [4.33, 2.12, 7.63], [8.93, 2.82, 3.91], [3.7, 5.79, 0.2], [1.99, 0.09, 2.94], [7.95, 6.78, 8.03], [5.46, 10.43, 6.19], [9.81, 6.02, 4.13], [7.94, 8.83, 10.3], [3.2, 6.7, 5.78], [5.62, 9.32, 1.14], [6.77, 1.52, 2.22], [8.34, 4.55, 6.17], [3.09, 3.83, 6.48]]}}, "density": {"method": "The volume that VASP's r²SCAN+rVV10 gave after the learned potential's quench.", "known_error": "It was 4% from the measured density (root mean square) in 45 oxide glasses and dense films.", "g_per_cm3": 2.95}, "thermal_conductivity": {"method": "Calculated by the harmonic theory of Allen and Feldman, in r²SCAN+rVV10 without spin, by our plane-wave PAW DFT code. That relaxed the cell's atoms again at its volume, to 0.003 eV/Å, and found its force constants by perturbation theory, at 500 eV and Γ. They were interpolated to 4×4×4 wavevectors, with the long-ranged forces of the Born charges. A mode's diffusivity sums its couplings to the others by the heat flux, and we gave that sum's delta function a Gaussian's standard deviation of 1.5 meV, which is four spacings of the lower half of the modes. The modes have Bose–Einstein statistics, and the structure is frozen at every temperature. Anharmonicity, the long free paths of sound waves, any electrons' heat and a film's interfaces are left out.", "known_error": "It usually reads low, and it failed its check on films. For about 55 bulk oxide glasses at room temperature, it gave a median 0.8 of the measured value, and 0.65 to 1.1 for eight in ten. About a quarter of those were measured as diffusivities, which we multiplied by our own heat capacities. For 19 oxide and nitride films the median was 0.8 too, but that range was 0.5 to 1.6, and it predicted the changes between one laboratory's films no better than assuming none. In–Zn and In–Ga–Zn oxides read 0.45 to 0.75, and no oxide of Hf or Zr could be checked. Other temperatures are nearly unchecked, and the cold values can be much lower still, as Si₃N₄'s was at 100 K.", "at_300_k_w_per_m_k": 1.01, "along_x_y_and_z_at_300_k_w_per_m_k": [0.939, 1.05, 1.04], "by_temperature_w_per_m_k": {"100 K": 0.445, "150 K": 0.661, "200 K": 0.816, "250 K": 0.928, "300 K": 1.01, "400 K": 1.12, "500 K": 1.18, "600 K": 1.22}}, "dielectric_response": {"method": "Perturbation theory in r²SCAN+rVV10 by our DFT code, on a shifted 2×2×2 mesh, with the ions' part from the harmonic modes at Γ. One soft mode can dominate that part in a cell.", "known_error": "These weren't themselves checked against measurements. In 356 oxide cells both constants were a median 2% above those of a method in VASP, whose static constant erred by about 25% against measured oxides. That one was 1.6 to 1.8 times too high for five of nine films with much La or Zr, and only 0.4 to 0.6 of the four highest measured constants, those of Nb₂O₅, SrTa₂O₆, LaLuO₃ and a bismuth borate.", "electronic_dielectric_constant": 3.45, "static_dielectric_constant": 10.0, "mean_born_charges_e": {"Ca": 2.39, "N": -2.35, "O": -1.98, "Si": 3.09}}, "run_times": ["r²SCAN+rVV10 relaxation, perturbation theory with a field and Allen–Feldman sums in our DFT code (97 atoms): 486 s on 16 vCPUs (AMD EPYC)."]}